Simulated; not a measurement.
{"formula": "CdAs2", "space_group": "P2_1/c", "property": "relaxed structure and formation energy", "method": {"name": "r²SCAN+rVV10", "program": "dft", "known_error": "On compounds with a large volume per atom in our tests, it missed measured formation enthalpies by 0.06 eV per atom and volumes by 1.7% on average. Its competing phases and elements may have used any of our builds. Put on one zero, their energies agreed within 0.13 meV per atom in nine of ten, but about one magnetic run in fifty ended in another state."}, "notes": ["A learned potential took the relaxation's first steps, and DFT finished it. No distortion of lower symmetry was looked for, except any that an order of spins or orbitals brings, so the crystal may be unstable against one.", "The hull is built from a list of measured and predicted phases of these elements, in the same method. Most of those were relaxed by a learned potential and then loosely by DFT, which in a few left the potential's cell as it was.", "A label such as Cd1 counts that element's sites, in the structure's order.", "The formation energy is relative to hcp Cd and grey As."], "caution": "Some of these results are doubtful; see the notes after them.", "structure": {"cell": {"a": 9.915, "b": 7.981, "c": 8.391, "beta": 102.24}, "sites": [["Cd", "4e", 0.0718, 0.2465, 0.3889], ["Cd", "4e", 0.3924, 0.6008, 0.2264], ["As", "4e", 0.0872, 0.7396, 0.9001], ["As", "4e", 0.2359, 0.5162, 0.4412], ["As", "4e", 0.2476, 0.5083, 0.9283], ["As", "4e", 0.3741, 0.567, 0.7145]], "relaxed_in": "r²SCAN+rVV10", "before_relaxation": {"source": "a guess, made by putting other elements into another crystal's structure, and relaxing or resizing it with learned potentials", "space_group": "P2_1/c", "cell": {"a": 9.827, "b": 8.116, "c": 8.471, "beta": 102.48}, "sites": [["Cd", "4e", 0.0778, 0.2447, 0.3929], ["Cd", "4e", 0.3939, 0.6071, 0.2264], ["As", "4e", 0.0826, 0.746, 0.8969], ["As", "4e", 0.2382, 0.5167, 0.441], ["As", "4e", 0.2446, 0.5163, 0.9288], ["As", "4e", 0.3746, 0.5667, 0.7161]]}}, "values": {"formation_energy_eV_per_atom": -0.108, "energy_above_hull_meV_per_atom": 24, "cohesive_energy_eV_per_atom": 2.59, "band_gap_eV": 0.23, "gap_is_direct": true, "least_direct_gap_eV": 0.23, "density_g_per_cm3": 5.37, "volume_Å3_per_atom": 27.04, "magnetic_order": "none", "dimensions_of_bonding": 3, "is_polar": false, "nearest_neighbours_Å": {"As–As": 2.42, "Cd–As": 2.6}, "neighbours": {"Cd1": "4 As at 2.60 to 2.68 Å [CdAs₄ tetrahedron, angles 104 to 114°]", "Cd2": "4 As at 2.63 to 2.71 Å [CdAs₄ tetrahedron, angles 103 to 124°]", "As1": "2 As at 2.42 Å and 2 Cd at 2.60 and 2.61 Å", "As2": "2 As at 2.42 and 2.44 Å and 2 Cd at 2.68 and 2.70 Å", "As3": "2 As at 2.42 and 2.44 Å and 2 Cd at 2.65 and 2.71 Å", "As4": "2 As at 2.44 Å and 2 Cd at 2.63 and 2.66 Å"}, "lowest_mixture_of_other_formulas": [{"formula": "CdAs4", "space_group": "P2_1/c", "share_of_atoms": 0.556, "formation_energy_eV_per_atom": -0.074, "structure_is_by_analogy": true}, {"formula": "CdAs", "space_group": "Pbca", "share_of_atoms": 0.444, "formation_energy_eV_per_atom": -0.146, "structure_is_from": "the Materials Project"}], "energy_above_that_mixture_meV_per_atom": -2}, "measured": ["Measured on CdAs2 (I4122): band gap 0.99 eV (300 K, optical absorption).", "Measured on CdAs2 (I4122): band gap 1.0 eV (approximate value, crystalline).", "Measured on CdAs2 (I4122): band gap 1.0 eV (298 K).", "Measured on CdAs2 (I4122): density 5.86 g/cm³ (293 K).", "Measured on CdAs2 (tetragonal, I4122): density 5.88 g/cm³.", "Measured on CdAs2 (tetragonal, I4122): density 5.64 g/cm³.", "Measured on CdAs2 (I4122): formation enthalpy -23.4 kJ/mol (by electromotive force measurements).", "Measured on CdAs2 (tetragonal, I4122): formation enthalpy -0.0605 eV/atom (298 K).", "Measured on CdAs2 (tetragonal, I4122): formation enthalpy -17.5 kJ/mol (298 K)."], "notes_on_the_results": {"notes": ["With a gap as narrow as this crystal's, r²SCAN+rVV10 can put the wrong valley lowest, as it does in Ge.", "Through its 4 As, each Cd shares corners with 4 Cd (Cd–As–Cd 107 to 122°).", "The crystal lies 24 meV per atom above another structure of this formula, one from the Materials Project in space group I4_122. That structure has a formation energy of −0.132 eV per atom and 24.9 Å³ per atom, and is listed with 6 atoms in its primitive cell. On its own mesh of k-points, that structure's gap is 0.6 eV in r²SCAN+rVV10 (a full calculation, which looks between those k-points, may find it up to 1 eV narrower, or closed). The Materials Project or the COD lists a sample in that space group.", "The relaxed crystal is itself among the listed phases, one built by analogy with a form of ZnAs₂.", "No moments survive from a start with parallel spins.", "The band gap is direct, at Γ.", "In r²SCAN+rVV10, a gap as narrow as this crystal's is often half the real one, or less."]}, "run_times": {"relaxation_and_ground_state": ["The learned potential PET-MAD, first guess at the structure, which DFT may not use (24 atoms): 10 s on 4 vCPUs (AMD EPYC).", "r²SCAN+rVV10 single point, 5 runs (24 atoms): from 10 s (24 k-points, light settings) to 31 s (96 k-points) on 16 vCPUs (AMD EPYC), summing to 92 s.", "r²SCAN+rVV10 relaxation (24 atoms, 30 k-points, 6 steps): 33 s on 16 vCPUs (AMD EPYC).", "r²SCAN+rVV10 single point with band energies, 2 runs (24 atoms, 40 k-points): 24 s (bands at 20 k-points) and 54 s (bands at 96 k-points) on 16 vCPUs (AMD EPYC).", "Together these used 55 vCPU-minutes."]}}